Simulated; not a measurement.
{"formula": "C18H26CuN4O4", "space_group": "P-1", "property": "electric field gradients and quadrupole couplings", "method": {"name": "r²SCAN+rVV10", "program": "dft", "known_error": "In our tests on 74 crystals, none a known magnet or with a U, 83 quadrupole couplings lay typically 10% from the measured ones, but small ones can be far off, and in four salts with nearly degenerate d orbitals Fe's Mössbauer splittings were mostly 1.6 to 3 times too large."}, "notes": ["The gradients are for atoms at rest. Vzz is the tensor's principal value of largest size. A coupling is the size of eQVzz/h, for the isotope's tabulated quadrupole moment Q (Stone, IAEA, INDC(NDS)-0833, 2021). A site's number counts its element's sites in the structure's order.", "The gradients are those of the magnetic state, whose order, uneven filling of the orbitals or slight distortion can give a site a gradient or an asymmetry that the structure's symmetry forbids. Where it makes a site's atoms differ, the largest is given. An NQR line leaves out the hyperfine field of that order, which would split it.", "Our tests had no ²H, and no ¹⁴N in a molecule. Where water or a CH₃, NH₃ or NH₄ group turns, a measured coupling is an average, and can be far smaller.", "The remaining notes are on the crystal's structure and ground state.", "r²SCAN binds monovalent Cu in oxides too weakly against divalent Cu and the metal, by about 0.1 eV for each Cu atom in our test against measurement. So it makes Cu₂O unstable against CuO and Cu, though the real one is stable.", "Without a U, the gap in r²SCAN+rVV10 of a compound with moments on an open d shell can be several times too narrow.", "r²SCAN+rVV10 can choose the wrong magnetic order, or give one to a crystal that really has none."], "caution": "Some of these results are doubtful; see the notes after them.", "values": {"sites": {"N1": {"Vzz_1e21_V_per_m2": -4.58, "asymmetry": 0.4, "isotope": "14N", "quadrupole_coupling_size_MHz": 2.26, "highest_NQR_line_MHz": 1.92}, "N2": {"Vzz_1e21_V_per_m2": -9.82, "asymmetry": 0.03, "isotope": "14N", "quadrupole_coupling_size_MHz": 4.85, "highest_NQR_line_MHz": 3.67}, "H1": {"Vzz_1e21_V_per_m2": 2.82, "asymmetry": 0.02, "isotope": "2H", "quadrupole_coupling_size_MHz": 0.195, "highest_NQR_line_MHz": 0.147}, "H2": {"Vzz_1e21_V_per_m2": 2.88, "asymmetry": 0.07, "isotope": "2H", "quadrupole_coupling_size_MHz": 0.199, "highest_NQR_line_MHz": 0.153}, "H3": {"Vzz_1e21_V_per_m2": 2.64, "asymmetry": 0.02, "isotope": "2H", "quadrupole_coupling_size_MHz": 0.183, "highest_NQR_line_MHz": 0.138}, "H4": {"Vzz_1e21_V_per_m2": 2.83, "asymmetry": 0.02, "isotope": "2H", "quadrupole_coupling_size_MHz": 0.196, "highest_NQR_line_MHz": 0.148}, "H5": {"Vzz_1e21_V_per_m2": 2.8, "asymmetry": 0.08, "isotope": "2H", "quadrupole_coupling_size_MHz": 0.193, "highest_NQR_line_MHz": 0.149}, "H6": {"Vzz_1e21_V_per_m2": 2.68, "asymmetry": 0.07, "isotope": "2H", "quadrupole_coupling_size_MHz": 0.185, "highest_NQR_line_MHz": 0.142}, "H7": {"Vzz_1e21_V_per_m2": 2.82, "asymmetry": 0.08, "isotope": "2H", "quadrupole_coupling_size_MHz": 0.195, "highest_NQR_line_MHz": 0.15}, "H8": {"Vzz_1e21_V_per_m2": 2.72, "asymmetry": 0.07, "isotope": "2H", "quadrupole_coupling_size_MHz": 0.188, "highest_NQR_line_MHz": 0.144}, "H9": {"Vzz_1e21_V_per_m2": 2.85, "asymmetry": 0.07, "isotope": "2H", "quadrupole_coupling_size_MHz": 0.197, "highest_NQR_line_MHz": 0.152}, "H10": {"Vzz_1e21_V_per_m2": 2.75, "asymmetry": 0.06, "isotope": "2H", "quadrupole_coupling_size_MHz": 0.19, "highest_NQR_line_MHz": 0.145}, "H11": {"Vzz_1e21_V_per_m2": 2.76, "asymmetry": 0.08, "isotope": "2H", "quadrupole_coupling_size_MHz": 0.191, "highest_NQR_line_MHz": 0.147}, "H12": {"Vzz_1e21_V_per_m2": 2.77, "asymmetry": 0.1, "isotope": "2H", "quadrupole_coupling_size_MHz": 0.191, "highest_NQR_line_MHz": 0.148}, "H13": {"Vzz_1e21_V_per_m2": 2.67, "asymmetry": 0.07, "isotope": "2H", "quadrupole_coupling_size_MHz": 0.185, "highest_NQR_line_MHz": 0.142}, "Cu": {"Vzz_1e21_V_per_m2": -6.23, "asymmetry": 0.37, "Vzz_axis": "at 86° to its shortest bond (to O)", "isotope": "63Cu", "quadrupole_coupling_size_MHz": 33.1, "highest_NQR_line_MHz": 17.0}, "C1": {"Vzz_1e21_V_per_m2": 0.74, "asymmetry": 0.06}, "C2": {"Vzz_1e21_V_per_m2": 3.81, "asymmetry": 0.47}, "C3": {"Vzz_1e21_V_per_m2": 2.94, "asymmetry": 0.85}, "C4": {"Vzz_1e21_V_per_m2": 1.93, "asymmetry": 0.44}, "C5": {"Vzz_1e21_V_per_m2": 3.13, "asymmetry": 0.16}, "C6": {"Vzz_1e21_V_per_m2": 3.03, "asymmetry": 0.84}, "C7": {"Vzz_1e21_V_per_m2": 2.88, "asymmetry": 0.96}, "C8": {"Vzz_1e21_V_per_m2": 1.84, "asymmetry": 0.44}, "C9": {"Vzz_1e21_V_per_m2": 3.1, "asymmetry": 0.15}, "O1": {"Vzz_1e21_V_per_m2": 9.94, "asymmetry": 0.54, "isotope": "17O", "quadrupole_coupling_size_MHz": 6.15, "highest_NQR_line_MHz": 1.75}, "O2": {"Vzz_1e21_V_per_m2": -13.5, "asymmetry": 0.3, "isotope": "17O", "quadrupole_coupling_size_MHz": 8.33, "highest_NQR_line_MHz": 2.46}}}, "structure": {"cell": {"a": 7.896, "b": 7.425, "c": 7.912, "alpha": 93.67, "beta": 99.73, "gamma": 92.12}, "sites": [["N", "2i", 0.1714, 0.8474, 0.9085], ["N", "2i", 0.4648, 0.4728, 0.275], ["H", "2i", -0.0255, 0.6195, 0.4092], ["H", "2i", 0.044, 0.6093, 0.9429], ["H", "2i", 0.0522, 0.1703, 0.4832], ["H", "2i", 0.1553, 0.7452, 0.5371], ["H", "2i", 0.2465, 0.4103, 0.8402], ["H", "2i", 0.2293, 0.335, 0.1649], ["H", "2i", 0.2227, 0.4934, 0.3416], ["H", "2i", 0.3116, 0.2806, 0.3752], ["H", "2i", 0.3233, 0.0667, 0.8693], ["H", "2i", 0.3817, 0.2874, 0.6644], ["H", "2i", 0.406, 0.7242, 0.376], ["H", "2i", 0.4511, 0.1073, 0.2307], ["H", "2i", 0.4444, 0.7248, 0.1623], ["Cu", "1a", 0, 0, 0], ["C", "2i", 0.0348, 0.7534, 0.4484], ["C", "2i", 0.0627, 0.8549, 0.2957], ["C", "2i", 0.1557, 0.6659, 0.8993], ["C", "2i", 0.2721, 0.5545, 0.8414], ["C", "2i", 0.2986, 0.3909, 0.2903], ["C", "2i", 0.3126, 0.9207, 0.8603], ["C", "2i", 0.4194, 0.6304, 0.7879], ["C", "2i", 0.4384, 0.8216, 0.8031], ["C", "2i", 0.5153, 0.3314, 0.7132], ["O", "2i", 0.045, 0.1855, 0.8447], ["O", "2i", 0.179, 0.9747, 0.3087]], "relaxed_in": "r²SCAN+rVV10", "starting_structure": "a measured one from the Crystallography Open Database"}, "ground_state": {"method": "r²SCAN+rVV10", "program": "dft", "energy_above_hull_meV_per_atom": 159, "magnetic_order": "ferromagnetic", "kind_of_order_is_decided_in_this_method": false}, "notes_on_the_results": {"notes": ["By Löwdin's projections, Cu's d orbitals hold 9.33 electrons, and dxy + dx²−y² − (dxz + dyz)/2 − dz² is −0.55, with z along the axis of Vzz. These counts move charge from anions to cations, so they compare only between sites with like neighbours, and to about 0.03 electron. A positive imbalance makes Vzz more positive, but uneven p orbitals, which aren't counted, often outweigh it.", "Where the asymmetry is near 1, Vzz's sign and axis say little.", "The remaining notes are on the crystal's structure and ground state.", "Its volume ends 7% smaller than in the measured structure from which it began. The calculation leaves out thermal and zero-point expansion.", "The magnetic order is undecided, since the lowest states are too close to rank with confidence. The spins lie 7.4 Å or more apart and hardly couple, so they would be paramagnetic at all but the lowest temperatures.", "The gap depends on the order: in r²SCAN+rVV10 and on the same k-points, another state, with opposed spins and no net moment, has a gap that is 0.06 eV wider."]}, "run_times": {"this_property": ["r²SCAN+rVV10 single point with electric field gradients (53 atoms, 90 k-points, spin-polarised): 1.8 min on 16 vCPUs (Intel Xeon).", "r²SCAN+rVV10 single point (53 atoms, 90 k-points, spin-polarised): 96 s on 16 vCPUs (Intel Xeon).", "Together these used 54 vCPU-minutes."]}}